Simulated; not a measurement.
{"formula": "Lu2O3", "space_group": "Ia-3", "property": "Seebeck coefficient against doping and temperature", "of": {"carriers": "holes"}, "method": {"name": "Boltzmann equation at a constant relaxation time, on HSE06's bands with spin–orbit coupling, as our own script fitted them to its levels and r²SCAN's", "program": "The DFT code and BoltzTraP2 26.3.1", "known_error": "In our only tests with gaps over 1 eV in r²SCAN, on three oxides and TiCoSb, whose gaps reach 2.2 eV, it fell short of all 14 measured coefficients, typically by a third."}, "notes": ["BoltzTraP2 interpolated the bands from 37 k-points that symmetry leaves distinct, and misses further points near the edges by about 2 meV.", "Each mass is that of one parabolic band with as many holes and the same conductivity or Seebeck coefficient.", "While one sign of carrier conducts, the coefficient depends on how the relaxation time changes with energy, and not on its length. The second set of values has scattering in proportion to the density of states, which in doped crystals missed measurements by more, nearly always falling short, and sometimes had the wrong sign.", "Doping only moves the Fermi level in the static crystal's bands, which is crude at 10²¹ per cm³. Phonon drag and polarons are left out, and whether the crystal can be so doped or so heated isn't calculated.", "The remaining notes are on the crystal's structure and ground state.", "The gap in r²SCAN is typically 20 to 30% too narrow, by our tests."], "caution": "Some of these results are doubtful; see the notes after them.", "values": {"net_doping_per_cm3": [1e+18, 1e+19, 1e+20, 1e+21], "seebeck_coefficient_microvolt_per_K": {"300 K": [727, 529, 331, 136], "600 K": [782, 584, 385, 187], "900 K": [818, 620, 422, 224]}, "seebeck_coefficient_with_scattering_by_density_of_states_microvolt_per_K": {"300 K": [677, 479, 284, 101], "600 K": [755, 557, 359, 165], "900 K": [795, 597, 398, 202]}, "conductivity_over_relaxation_time_1e18_per_ohm_m_s": {"300 K": [0.0072, 0.072, 0.72, 6.6], "600 K": [0.0051, 0.051, 0.5, 4.6], "900 K": [0.0038, 0.038, 0.37, 3.5]}, "fermi_level_below_the_valence_band_top_eV": {"300 K": [-0.16, -0.1, -0.03, 0.04], "600 K": [-0.37, -0.25, -0.13, 0.0], "900 K": [-0.6, -0.43, -0.25, -0.06]}, "conductivity_mass_in_electron_masses": {"300 K": [3.9, 3.9, 3.9, 4.3], "600 K": [5.5, 5.5, 5.6, 6.2], "900 K": [7.5, 7.5, 7.5, 8.1]}, "seebeck_mass_in_electron_masses": {"300 K": [6.1, 6.1, 6.0, 5.3], "600 K": [4.7, 4.7, 4.6, 4.3], "900 K": [4.1, 4.1, 4.1, 3.9]}, "highest_power_factor_over_relaxation_time_1e10_W_per_m_K2_s": {"300 K": 13, "600 K": 16, "900 K": 17}, "doping_at_that_power_factor_per_cm3": {"300 K": 6e+20, "600 K": 9e+20, "900 K": 1e+21}, "seebeck_coefficient_at_that_power_factor_microvolt_per_K": {"300 K": 178, "600 K": 194, "900 K": 224}, "gap_of_these_bands_eV": 5.32}, "structure": {"cell": {"a": 10.358}, "sites": [["Lu", "8a", 0, 0, 0], ["Lu", "24d", 0.2831, 0, 0.25], ["O", "48e", 0.0975, 0.1417, 0.6298]], "relaxed_in": "r²SCAN", "starting_structure": "a calculated one from the Materials Project"}, "ground_state": {"method": "r²SCAN", "program": "dft", "energy_above_hull_meV_per_atom": 0, "magnetic_order": "none"}, "notes_on_the_results": {"notes": ["The bands are r²SCAN's, corrected by a fit to HSE06's own levels at 39 k-points. Near the edges the fit misses a point that is left out of it by about 9 meV, on average.", "The bands have a gap of 5.32 eV, against a gap of 3.89 eV in r²SCAN with spin–orbit coupling.", "Within 0.3 eV of their top, the valence bands have maxima at Γ (one valley, shared by 3 bands), at H (one valley, shared by 3 bands, 0.19 eV lower) and at H (one valley, 0.23 eV lower). Near the valence band's top the fit misses one of HSE06's own levels by 30 meV, so a valley there may be only the fit's, and the holes' masses and coefficients may be well off. Valleys with a barrier of under 15 meV between them count as one.", "The highest power factor is sought among the dopings of 10¹⁷ to 10²¹ per cm³ that give the coefficient the carriers' own sign, and leave the Fermi level within 0.5 eV of the gap. At 900 K it is still rising at one of those limits.", "The remaining notes are on the crystal's structure and ground state.", "Learned potentials relaxed some other structures of this formula and put them higher, and DFT didn't calculate them, so one may still be lower."]}, "run_times": {"this_property": ["r²SCAN+SOC single point with band energies, 5 runs (40 atoms, 3×3×3 k-mesh): from 1.9 min (bands at 3 k-points) to 11 min (bands at 31 k-points) on 16 vCPUs (AMD EPYC), summing to 32 min.", "Gaussian-process model of a hybrid's correction to the bands, 4 runs: 1 to 2 s each on 4 vCPUs (Intel Xeon), summing to 5 s.", "HSE06+SOC single point with band energies, 6 runs (40 atoms, 2×2×2 k-mesh, bands at 6 k-points, light settings): 13 to 27 min each on 32 vCPUs, summing to 2.0 h.", "BoltzTraP2, band interpolation and Boltzmann transport (40 atoms, 66 bands, 37 irreducible k-points): 9 s on 4 vCPUs (Intel Xeon).", "BoltzTraP2, band interpolation and search for valleys (40 atoms, 66 bands, 37 irreducible k-points): 2 s on 4 vCPUs (Intel Xeon).", "Together these used 74 vCPU-hours."]}}